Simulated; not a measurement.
{"formula": "LiGaSiO4", "space_group": "Pna2_1", "property": "dielectric response", "method": {"name": "r²SCAN perturbation theory, at 0 K", "program": "dft", "known_error": "In our tests against measurements, in r²SCAN, electronic permittivities of main-group and closed-shell compounds were typically 4% too high (65 crystals), and static ones under 20 were 4% off (85, mostly measured at room temperature)."}, "notes": ["The indices and the reflectance, at normal incidence, hold well below the gap and above the vibrations, and the polarisability is by Clausius and Mossotti's relation. A single permittivity is a mean over directions, and the single index and the reflectance follow from the mean electronic permittivity. The principal indices are listed lowest first, and the birefringence is their spread.", "Tensors have x along a and y in the plane of a and b, and a Born tensor is that of the atom at its site's listed position, with a row for each direction of the field. An element's sites are numbered in the structure's order.", "The listed frequencies are harmonic, at Γ and transverse, with each degenerate set given once. Stability away from Γ wasn't calculated.", "The static permittivity is for a cell that keeps its shape, so it leaves out any part from a piezoelectric strain.", "The remaining notes are on the crystal's structure and ground state.", "The gap in r²SCAN is typically 20 to 30% too narrow, by our tests."], "structure": {"cell": {"a": 10.106, "b": 6.632, "c": 4.965}, "sites": [["Li", "4a", 0.1486, 0.0096, 0], ["Ga", "4a", 0.1702, 0.5103, 0.0036], ["Si", "4a", 0.0925, 0.2701, 0.5047], ["O", "4a", 0.0651, 0.7333, 0.9389], ["O", "4a", 0.1194, 0.2796, 0.8285], ["O", "4a", 0.1592, 0.0627, 0.3914], ["O", "4a", 0.1682, 0.4613, 0.3678]], "relaxed_in": "r²SCAN", "starting_structure": "a calculated one from the Materials Cloud three-dimensional crystals database, as copied in the data set Massive Atomic Diversity"}, "values": {"static_permittivity": 5.52, "electronic_permittivity": 2.64, "ionic_permittivity": 2.89, "refractive_index": 1.62, "principal_refractive_indices": [1.607, 1.631, 1.634], "birefringence": 0.026, "reflectance_below_the_gap": 0.057, "electronic_polarisability_Å3_per_formula_unit": 7.01, "static_permittivity_tensor": [[5.75, 0, 0], [0, 5.26, 0], [0, 0, 5.56]], "electronic_permittivity_tensor": [[2.67, 0, 0], [0, 2.58, 0], [0, 0, 2.66]], "born_charges_e": [{"site": "Li", "mean": 1.08, "tensor": [[1.01, 0.04, 0], [0.04, 1.18, 0.01], [-0.05, -0.02, 1.06]]}, {"site": "Ga", "mean": 2.71, "tensor": [[2.74, -0.12, -0.07], [0.29, 2.57, -0.14], [0.1, 0.18, 2.83]]}, {"site": "Si", "mean": 3.01, "tensor": [[3.2, -0.36, 0.01], [-0.19, 2.79, 0.26], [-0.16, -0.41, 3.04]]}, {"site": "O1", "mean": -1.7, "tensor": [[-2.42, 0.33, 0.08], [0.23, -1.56, 0.04], [0.03, -0.02, -1.13]]}, {"site": "O2", "mean": -1.71, "tensor": [[-1.19, 0, -0.22], [-0.09, -1.63, -0.38], [-0.22, -0.29, -2.31]]}, {"site": "O3", "mean": -1.71, "tensor": [[-1.92, 0.59, -0.01], [0.59, -1.78, -0.27], [0.01, -0.14, -1.43]]}, {"site": "O4", "mean": -1.68, "tensor": [[-1.44, -0.18, 0.12], [-0.33, -1.57, 0.46], [0.22, 0.59, -2.05]]}], "infrared_active_frequencies_cm-1": [77, 105, 124, 136, 146, 173, 178, 183, 187, 212, 215, 224, 225, 230, 267, 275, 298, 310, 335, 337, 351, 366, 376, 383, 383, 384, 387, 400, 406, 425, 425, 434, 443, 474, 487, 488, 517, 520, 534, 535, 542, 543, 616, 621, 628, 643, 652, 666, 893, 894, 897, 908, 910, 920, 922, 926, 935, 936, 994, 1056], "permittivity_that_each_adds": [0.01, 0.0, 0.0, 0.01, 0.02, 0.02, 0.0, 0.06, 0.0, 0.03, 0.01, 0.14, 0.01, 0.2, 0.01, 0.02, 0.27, 0.0, 0.0, 0.0, 0.06, 0.03, 0.01, 0.07, 0.15, 0.16, 0.07, 0.23, 0.12, 0.03, 0.04, 0.03, 0.01, 0.05, 0.06, 0.01, 0.04, 0.0, 0.01, 0.02, 0.07, 0.06, 0.02, 0.06, 0.02, 0.02, 0.05, 0.04, 0.0, 0.0, 0.0, 0.13, 0.07, 0.08, 0.06, 0.05, 0.1, 0.0, 0.03, 0.0], "other_optical_frequencies_cm-1": [105, 143, 167, 176, 228, 237, 273, 331, 369, 384, 412, 429, 501, 532, 547, 630, 686, 900, 931, 945, 986], "highest_polar_longitudinal_frequency_cm-1": 1062}, "ground_state": {"method": "r²SCAN", "program": "dft", "energy_above_hull_meV_per_atom": 25, "magnetic_order": "none"}, "notes_on_the_results": {"notes": ["Of the 2.89 that the ions add to the mean permittivity, 0.27 comes from the vibration at 298 cm⁻¹ (kinetic energy 45% O, 38% Ga and 11% Si). The lowest vibration that adds 0.1 or more is at 224 cm⁻¹ (62% O, 24% Ga and 13% Si), and adds 0.14. The polar vibrations' mean frequency, weighted by what each adds and taken over inverse squares, is 359 cm⁻¹. That leaves out those under 183 cm⁻¹, which together add only 0.06.", "The lowest optical vibration's kinetic energy is 48% Ga, 34% O and 14% Si, and the highest one's 59% O and 41% Si.", "The remaining notes are on the crystal's structure and ground state.", "The crystal lies 25 meV per atom above another structure of this formula, a measured one (COD 8104244) in space group R3."]}, "run_times": {"this_property": ["r²SCAN DFPT Γ-point phonons, permittivity and Born charges with their ground state (28 atoms, 36 k-points, further k-points of its own for the field's response): 54 s on 16 vCPUs (AMD EPYC)."]}}